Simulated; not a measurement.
{"formula": "HfO2", "space_group": "P4_2/nmc", "property": "a dopant's or impurity's charge states, levels and formation energy", "of": {"defect": "B on O's site"}, "series": ["Guests on O's site in HfO2 (P4_2/nmc)", "B on O's site in different crystals"], "results": {"r²SCAN": {"method": {"name": "r²SCAN supercell at one k-point, searched from several starting structures in PBEsol, corrected for its size, and set against HSE06's band edges, with the energies of the states that are stable or nearly so from a larger supercell of 144 atoms", "program": "VASP 6.6.1 for the supercells and the alignment of the band edges, and our DFT code for the host's permittivities, gap in HSE06 and competing phases, with our own scripts for the search, the relaxations and the size correction", "known_error": "As it's run here, against 16 measured levels of s and p elements on a site (12 in Si or Ge), this method was 0.09 eV off on average, or 7% of the gap (34% at worst), where guessing mid-gap is 31% off. That passed our mark. It gave no value for 2 more. The tests of the method as it's run here weren't blind: the calculation, and our rules for which values count, were refined after results on those cases had been seen, though nothing was fitted to them. Formation energies were checked only for 8 interstitial 3d metals in Si, and were 0.43 eV (16%) from measured ones on average, and mostly too low.", "formation_energies": "They are VASP's, all lowered by 0.35 eV, which is our DFT code's difference from it on single points at a charge of +5, each with its own elements. That is because VASP's PAW files here are lighter. At a charge of −3 the shifted energy still lies about 0.18 eV below our DFT code's. The codes' difference can change with the guest's valence and bonds, so at another charge most of that shift may not apply."}, "values": {"host_band_gap_in_HSE06_eV": 6.37, "stable_charges": [5, -3], "transition_levels": [{"charges": "+5/-3", "above_valence_band_eV": 4.44, "below_conduction_band_eV": 1.92}], "formation_energy_with_fermi_level_at_valence_band_top_eV": {"+5": -17.98, "+4": -12.87, "-2": 13.9, "-3": 17.56}, "formation_energy_with_fermi_level_in_mid_gap_eV": -2.07, "growth_for_these_energies": {"favours_the_defect": "most", "chemical_potentials_from_elements_at_0_K_eV": {"B": -1.56, "O": -5.59}, "in_equilibrium_with": ["solid HfB₂ from the Materials Project"]}}, "bader_charges": {"method": "Bader's partition of r²SCAN's density in our DFT code, on VASP's structures and spins, in units of e. They are usually much smaller than formal charges.", "by_the_cell's_charge": {"+5": {"guest": 2.43, "atom_that_it_replaces": -1.37, "nearest_neighbours": [{"element": "O", "count": 4, "mean_charge": -1.49, "in_the_perfect_crystal": -1.37}]}, "−3": {"guest": -1.91, "atom_that_it_replaces": -1.37, "nearest_neighbours": [{"element": "Hf", "count": 4, "mean_charge": 2.39, "in_the_perfect_crystal": 2.74}]}}}, "second_code": {"method": "Our DFT code repeated the stable states in r²SCAN as single points on VASP's structures and spins, with its own PAW files and its own energies of the elements. It then searched each for a lower electronic state, with the spin free and the atoms held. The structures, the band edges, any change in a larger supercell and any hydrogen-like estimate are taken from the first calculation, so those aren't checked.", "levels_above_valence_band": {"(+5/−3)": {"VASP_eV": 4.44, "dft_eV": 4.47, "difference_as_percent_of_the_gap": 0.4}}, "formation_energy_from_the_elements_in_mid_gap": {"dft_eV": 1.96, "difference_as_percent": -15.1}, "search_by_charge": {"+5": "It found no state more than 0.05 eV lower.", "−3": "It found no state more than 0.05 eV lower."}}}, "HSE06": {"method": {"name": "HSE06 supercell at one k-point, with the atoms relaxed from where r²SCAN left them after a search in PBEsol, and corrected for its size, with r²SCAN's changes of energy in a larger supercell of 144 atoms", "program": "Our DFT code, after the semilocal runs in VASP 6.6.1, with our own scripts for the search, the relaxations and the size correction", "known_error": "As it's run here, against 18 measured levels of s and p elements on a site (13 in Si or Ge), this method was 0.08 eV off on average, or 9% of the gap (36% at worst), and mostly too high, where guessing mid-gap is 32% off. That passed our mark. The tests of the method as it's run here weren't blind: the calculation, and our rules for which values count, were refined after results on those cases had been seen, though nothing was fitted to them."}, "values": {"host_band_gap_eV": 6.33, "stable_charges": [5, -3], "transition_levels": [{"charges": "+5/-3", "above_valence_band_eV": 4.6, "below_conduction_band_eV": 1.74}]}}, "DD-RSH-CAM": {"method": {"name": "DD-RSH-CAM supercell at one k-point, with the atoms relaxed from where r²SCAN left them after a search in PBEsol, and corrected for its size, with r²SCAN's changes of energy in a larger supercell of 144 atoms", "program": "Our DFT code, after the semilocal runs in VASP 6.6.1, with our own scripts for the search, the relaxations and the size correction", "known_error": "As it's run here, against 16 measured levels of s and p elements on a site (13 in Si or Ge), this method was 0.10 eV off on average, or 10% of the gap (42% at worst), and mostly too high, where guessing mid-gap is 31% off. That passed our mark. It gave no value for 2 more. The tests of the method as it's run here weren't blind: the calculation, and our rules for which values count, were refined after results on those cases had been seen, though nothing was fitted to them."}, "values": {"host_band_gap_eV": 7.35, "stable_charges": [5, -3], "transition_levels": [{"charges": "+5/-3", "above_valence_band_eV": 5.29, "below_conduction_band_eV": 2.05}]}}}, "formation_energy_from_the_elements_in_mid_gap": {"about": "The guest comes from its element at 0 K, and any atom that it replaces returns to its own, so no compound limits their chemical potentials. The Fermi level is in the middle of HSE06's gap, and each method has its own lowest charge there. The elements have r²SCAN's structures and magnetic orders in each method, but for weak moments and moves worth under 0.05 eV, and any change that r²SCAN found in a larger supercell is added in each. Unless it's noted otherwise, the r²SCAN and rev-vdW-DF2 values are VASP's, shifted by our DFT code's difference from it on single points in r²SCAN. The HSE06 value comes from the same code and supercells as its levels, with no dispersion forces. The rev-vdW-DF2 value comes from single points in VASP on r²SCAN's structures and spins, at each charge within 0.5 eV of the lowest in r²SCAN. HSE06's and rev-vdW-DF2's formation energies haven't been checked against measurements. The shift of VASP's values is 0.35 eV downwards.", "r²SCAN": {"program": "VASP, shifted towards our DFT code", "charge": 5, "energy_eV": 1.96}, "HSE06": {"program": "our DFT code", "charge": 5, "energy_eV": 1.07, "by_charge_with_fermi_level_at_valence_band_top_eV": {"+5": -14.76, "−3": 22.01}}, "rev-vdW-DF2": {"program": "VASP, shifted towards our DFT code", "charge": 5, "energy_eV": 2.21}, "agreement": {"on_the_sign": "they agree", "spread_eV": 1.14, "spread_as_percent_of_the_mean_size": 65}}, "explaining_quantities": {"about": "These are for the first supercell, and the charges that came out stable, except those whose energy is only an estimate. Each functional relaxes from the last one's structure, and stops once it's predicted to gain under 8 meV more (16 in r²SCAN, after its first step), so distances may be a few hundredths of an Å off its own minimum, or still the last one's. One k-point can split bonds that should be equal, by as much as 6% for a soft centre in a narrow gap, and so a splitting of that size doesn't show a real distortion. A guest's move off its site may be false too. Orbitals are Kohn–Sham ones at the supercell's one k-point, which misses the band edges, and count from that functional's own valence-band top with no correction for the cell's charge, so they aren't transition levels. The nearest atoms needn't all be bonded.", "host_band_edges_on_r²SCAN's_structure_with_the_mean_potentials_aligned": {"r²SCAN": {"valence_band_top_eV": 0.0, "conduction_band_bottom_eV": 5.25}, "HSE06": {"valence_band_top_eV": -0.68, "conduction_band_bottom_eV": 5.68}}, "host_static_permittivity_in_r²SCAN_principal_values": [16.7, 175.3, 175.3], "r²SCAN": {"moments_and_shares": "within VASP's atomic spheres", "nearest_atoms_of_the_replaced_atom_Å": {"Hf": [2.05, 2.05, 2.39, 2.39]}, "by_charge": {"+5": {"nearest_atoms_Å": {"O": [1.48, 1.49]}, "guest_off_its_site_Å": 2.21, "largest_move_of_a_host_atom_Å": 0.76, "the_cell's_moment_μB": 0, "highest_filled_orbital": {"eV": -0.04, "percent_on_the_guest": 0}, "lowest_empty_orbital": {"eV": 5.03, "percent_on_the_guest": 0}}, "-3": {"nearest_atoms_Å": {"Hf": [2.1, 2.11, 2.12, 2.15]}, "guest_off_its_site_Å": 0.26, "largest_move_of_a_host_atom_Å": 0.54, "the_cell's_moment_μB": 0, "highest_filled_orbital": {"eV": 2.42, "percent_on_the_guest": 28}, "lowest_empty_orbital": {"eV": 5.17, "percent_on_the_guest": 2}}}}, "HSE06": {"moments_and_shares": "Hirshfeld's and Voronoi's, in our DFT code", "nearest_atoms_of_the_replaced_atom_Å": {"Hf": [2.06, 2.06, 2.38, 2.38]}, "by_charge": {"+5": {"nearest_atoms_Å": {"O": [1.48]}, "guest_off_its_site_Å": 2.2, "largest_move_of_a_host_atom_Å": 0.77, "the_cell's_moment_μB": 0, "highest_filled_orbital": {"eV": -0.02, "percent_on_the_guest": 0}, "lowest_empty_orbital": {"eV": 6.16, "percent_on_the_guest": 0}}, "-3": {"nearest_atoms_Å": {"Hf": [2.1, 2.11, 2.13, 2.16]}, "guest_off_its_site_Å": 0.24, "largest_move_of_a_host_atom_Å": 0.54, "the_cell's_moment_μB": 0, "highest_filled_orbital": {"eV": 2.84, "percent_on_the_guest": 44}, "lowest_empty_orbital": {"eV": 6.24, "percent_on_the_guest": 4}}}}, "DD-RSH-CAM": {"moments_and_shares": "Hirshfeld's and Voronoi's, in our DFT code", "nearest_atoms_of_the_replaced_atom_Å": {"Hf": [2.06, 2.06, 2.38, 2.38]}, "by_charge": {"+5": {"guest_off_its_site_Å": 2.2, "largest_move_of_a_host_atom_Å": 0.78, "the_cell's_moment_μB": 0, "highest_filled_orbital": {"eV": -0.04, "percent_on_the_guest": 0}, "lowest_empty_orbital": {"eV": 7.16, "percent_on_the_guest": 0}}, "-3": {"nearest_atoms_Å": {"Hf": [2.11, 2.12, 2.14, 2.17]}, "guest_off_its_site_Å": 0.24, "largest_move_of_a_host_atom_Å": 0.54, "the_cell's_moment_μB": 0, "highest_filled_orbital": {"eV": 3.18, "percent_on_the_guest": 45}, "lowest_empty_orbital": {"eV": 7.24, "percent_on_the_guest": 4}}}}}, "structure": {"host": {"relaxed_in": "r²SCAN", "relaxed_by": "our DFT code", "origin_choice": 2, "cell": {"a": 3.576, "c": 5.202}, "sites": [["Hf", "2a", 0.75, 0.25, 0.75], ["O", "4d", 0.25, 0.25, 0.0538]], "starting_structure": "a calculated one from the Materials Project"}, "defect_in_r²SCAN": {"supercell_vectors_Å": [[3.576, 7.153, -5.202], [3.576, 7.153, 5.202], [7.153, -3.576, -5.202]], "the_16_nearest_atoms_from_the_guest_by_charge_Å": {"+5": [["O", 1.21, 0.01, 0.82], ["O", -1.19, 0.03, 0.85], ["O", 0.01, 1.25, -0.8], ["O", -0.03, -1.23, -0.83], ["O", 1.89, -0.06, -1.77], ["O", -0.03, -2.09, 1.55], ["Hf", -1.99, 1.67, -0.22], ["O", -1.92, 0.07, -1.76], ["Hf", 1.98, 1.71, -0.26], ["Hf", 1.84, -1.99, -0.09], ["Hf", -1.78, -2.07, 0.0], ["Hf", 0.0, -0.4, 2.7], ["Hf", -0.03, -0.14, -2.78], ["O", -1.5, 3.24, 1.05], ["O", 1.59, 3.28, 1.04], ["O", 1.83, 0.0, 3.43]], "-3": [["Hf", 0.21, -1.65, 1.28], ["Hf", -0.01, 1.68, 1.27], ["Hf", -1.75, 0.14, -1.19], ["Hf", 1.58, -0.15, -1.46], ["O", -0.18, -0.13, -2.66], ["O", 2.29, 1.6, -0.4], ["O", 0.11, -0.05, 2.83], ["O", 2.1, -1.95, -0.3], ["O", -2.07, 2.01, -0.24], ["O", -2.2, -1.83, -0.64], ["O", -1.72, -1.7, 2.04], ["O", -1.75, 1.66, 2.32], ["O", 1.79, 1.79, 2.23], ["O", 0.0, -3.45, 0.16], ["O", 0.14, 3.49, 0.14], ["O", 2.02, -1.73, 2.33]]}}}, "notes": {"on all the methods": ["Charges from +5 to −3 were calculated, in a supercell of 60 atoms whose images lie 9.5 Å apart. There, at one mean-value k-point, away from Γ, VASP relaxed 100 defect structures with PBEsol, and then, with r²SCAN, the best at each charge that the defect held. A relaxation stops, often at its first step in the second functional, once it is predicted to gain under 4 meV more in the first or 8 meV in the second (16 after its first step), and that gain is counted. One that runs out of steps may have up to 50 meV left. The size correction (after Kumagai and Oba) uses a static permittivity of 17 to 175 by axis. Of the structures in PBEsol, 36 began from random distortions, at charges of +5, +4 and −3, and one of these came to no usable end. Where PBEsol left other forms near the best there, the lowest few were relaxed in r²SCAN too. Last, 16 in PBEsol began from the best structure of a nearby charge. That stage, with its finds carried to nearby charges, lowered the first supercell's own state by 0.14 eV at −2 and 0.19 eV at −3. Since the first supercell's size can decide between close structures, one more of them, at a charge of −3, was relaxed in r²SCAN in a larger one too. No clearly lower state came of that.", "At a charge of +5 it has moved so far that it is really an interstitial beside a vacancy.", "Only the nearest neighbours are listed, so longer bonds may be left out.", "Every value leaves out spin–orbit coupling, which in r²SCAN hardly changes the host's gap.", "The host was relaxed with its symmetry kept. On a coarser k-mesh that both codes took, VASP's gap with the supercell's PAW files differs from our DFT code's in HSE06 by −0.059 eV (−0.9%), and in DD-RSH-CAM by −0.156 eV (−2.1%). The conduction-band bottom is set by our DFT code's gap, so depths below it from VASP's cells would change by as much against VASP's own.", "DD-RSH-CAM's share of exact exchange comes from the electronic permittivity in r²SCAN, and wasn't made self-consistent. Fitted to the screening in the random-phase approximation on r²SCAN's bands, its inverse range is 1.53 Å⁻¹.", "The search can still miss a lower structure. In 91 settled defects of a random sample, twelve further random starting structures at each charge that they held lowered the least energy at some Fermi level by over 0.1 eV in 11, in r²SCAN's first supercell. The median of those falls was 0.4 eV (17% of the gap), and the largest 1.9 eV. Counting unstable charges too, 27 of 424 states fell by over 0.1 eV. This record's values include no such further random structures.", "At a charge of −2 and −3, the stage with random starts replaced the search's earlier state, for a gain of under 0.5 eV. That earlier state may not have gone on to any larger supercell or hybrid, where it could be the lower. ", "To scale any error here, 0.1 eV is 1.6% of this crystal's gap in HSE06. The tests and other runs of ours that the methods' notes cite mostly used earlier builds of the programs."], "on r²SCAN": ["Aligned by the mean electrostatic potential, HSE06's valence-band top lies 0.68 eV below r²SCAN's, and its conduction-band bottom 0.43 eV above r²SCAN's, whose gap is 5.25 eV with the supercell's settings. Unless it is said below, a deep level stays put while those edges move, so its depth changes by that edge's shift.", "With r²SCAN, VASP also relaxed the states that are stable or nearly so in a larger supercell, of 144 atoms whose images lie 12.6 Å apart, and corrected them likewise. That changed their energies by −0.54 eV at +5, −0.17 eV at +4, −0.26 eV at +3, −0.28 eV at +2, −0.25 eV at +1, −0.07 eV at 0, +0.34 eV at −1, −0.09 eV at −2 and −0.22 eV at −3. The results include those changes, while the structures are the first cell's. Any other charge takes the change of the nearest one that was repeated. Counting from the valence-band top, the first cell alone gave (+5/−3) at 4.40 eV. A still larger cell might move the formation energy by up to as much again, either way.", "The level (+5/−3) takes more than one electron at once (negative U), and there the charge +4 lies 0.67 eV higher, +3 lies 1.07 eV higher, +2 lies 1.22 eV higher, +1 lies 1.11 eV higher, 0 lies 1.35 eV higher, −1 lies 1.32 eV higher and −2 lies 0.79 eV higher.", "At a charge of −3, it has 4 Hf at 2.10 to 2.15 Å, where O had 4 Hf at 2.06 to 2.39 Å, and lies 0.3 Å off the site.", "At a charge of +5 the correction for the cell's size is 0.8 eV. It takes the charge as a point, and hasn't been tested here at so high a charge, so what rests on that state is less sure than usual.", "With the Fermi level at the valence-band top, the formation energy is −8.02 eV at a charge of +3, −3.44 eV at +2, 0.90 eV at +1, 5.58 eV at 0 and 9.99 eV at −1. By these runs those charges are never stable.", "O₂ is taken as no richer than at 1000 K and 1 bar, and all else is at 0 K. With the Fermi level less than 3.60 eV above the valence-band top, or less than 0.51 eV below the conduction-band bottom, its energy is below zero, so it would form until it had pushed the Fermi level back.", "HSE06 often makes so wide a gap too narrow, by a few tenths of an eV or, in the widest, by over 2 eV, so levels may lie further from one edge or both than is given, and one just inside the true gap may be missed. The edges' error also passes into the formation energies of charged states, and of those with a shallow or localised carrier.", "The chemical potentials rest on energies at 0 K in r²SCAN, by our DFT code, of the elements, the host and any competing phases, each relaxed within its symmetry and searched for lower magnetic states in small cells. Those phases were picked from lists of known and predicted crystals by earlier calculations and learned potentials' estimates, so one may have been missed. Unmeasured cells that seem to be only the host with a little of the guest weren't counted.", "The formation energy depends only on the difference between the two chemical potentials, and other pairs may give the same."], "on HSE06": ["Our DFT code then relaxed the perfect cell and nine of the defect's structures in HSE06, on the same lattice. The perfect cell's atoms moved by up to 0.02 Å, which gained 0.04 eV, and the defect's structures were given the same moves beforehand. The valence-band top and the gap of 6.33 eV are HSE06's by our DFT code for the crystal's own cell, whose atoms were relaxed likewise, but on a k-mesh and with its symmetry kept. That narrowed the gap by 0.03 eV.", "At each structure's end our DFT code searched for a lower electronic state, with the net spin free. The atoms were held in that search, so it can miss a state that is lower only once they have moved. For the states that count it found none more than 0.03 eV lower.", "With r²SCAN, VASP also relaxed the states that are stable or nearly so in a larger supercell, of 144 atoms whose images lie 12.6 Å apart, and corrected them likewise. That changed their energies by −0.54 eV at +5, −0.17 eV at +4, −0.26 eV at +3, −0.28 eV at +2, −0.25 eV at +1, −0.07 eV at 0, +0.34 eV at −1, −0.09 eV at −2 and −0.22 eV at −3. HSE06 wasn't run in that cell, and its energies at those charges are given the same changes. Any other charge takes the change of the nearest one that was repeated.", "As the Fermi level rises through the gap, the defect's charge goes from +5 to −3. (+5/−3) lies 4.60 eV above the valence-band top and 1.74 eV below the conduction-band bottom. It takes more than one electron at once (negative U), and there the charge +4 lies 0.67 eV higher, +3 lies 1.04 eV higher, +2 lies 1.35 eV higher, +1 lies 1.16 eV higher, 0 lies 1.51 eV higher, −1 lies 1.36 eV higher and −2 lies 0.91 eV higher.", "Counting from the valence-band top, the study from r²SCAN's energies, in HSE06's gap of 6.37 eV on r²SCAN's structure, has (+5/−3) at 4.44 eV.", "At a charge of −3, it has 4 Hf at 2.10 to 2.16 Å, where O had 4 Hf at 2.07 to 2.37 Å.", "The defect's own relaxation in HSE06 gained 0.06 eV at +5, 0.06 eV at +4, 0.03 eV at +3, 0.02 eV at +2, 0.02 eV at +1, 0.03 eV at 0, 0.04 eV at −1, 0.02 eV at −2 and 0.03 eV at −3.", "At a charge of +5 the correction for the cell's size is 0.7 eV. It takes the charge as a point, and hasn't been tested here at so high a charge, so what rests on that state is less sure than usual.", "HSE06 often makes so wide a gap too narrow, by a few tenths of an eV or, in the widest, by over 2 eV, so levels may lie further from one edge or both than is given, and one just inside the true gap may be missed."], "on DD-RSH-CAM": ["Our DFT code then relaxed the perfect cell and nine of the defect's structures in DD-RSH-CAM, on the same lattice. The perfect cell's atoms moved by up to 0.02 Å, which gained 0.02 eV, and the defect's structures were given the same moves beforehand. The valence-band top and the gap of 7.35 eV are DD-RSH-CAM's by our DFT code for the crystal's own cell, whose atoms were relaxed likewise, but on a k-mesh and with its symmetry kept. That narrowed the gap by 0.01 eV. DD-RSH-CAM's share of exact exchange falls from 100% at short range to 21% at long range, which is the inverse of the crystal's electronic permittivity, and is half way between at 0.3 Å. Where a band edge is made of d levels whose shell isn't full, DD-RSH-CAM's gap can be far too wide: by 1 to 3 eV in the monoxides from MnO to NiO (Liu et al., 2020, J. Phys.: Condens. Matter 32, 015502). In our tests it is 0.7 eV too wide in TiO₂, whose shell is empty, and in LiCoO₂, whose cobalt has no moment, it is 6.5 eV where HSE06 gives 4.2.", "At each structure's end our DFT code searched for a lower electronic state, with the net spin free. The atoms were held in that search, so it can miss a state that is lower only once they have moved. For the states that count it found none more than 0.03 eV lower.", "With r²SCAN, VASP also relaxed the states that are stable or nearly so in a larger supercell, of 144 atoms whose images lie 12.6 Å apart, and corrected them likewise. That changed their energies by −0.54 eV at +5, −0.17 eV at +4, −0.26 eV at +3, −0.28 eV at +2, −0.25 eV at +1, −0.07 eV at 0, +0.34 eV at −1, −0.09 eV at −2 and −0.22 eV at −3. DD-RSH-CAM wasn't run in that cell, and its energies at those charges are given the same changes. Any other charge takes the change of the nearest one that was repeated.", "As the Fermi level rises through the gap, the defect's charge goes from +5 to −3. (+5/−3) lies 5.29 eV above the valence-band top and 2.05 eV below the conduction-band bottom.", "Counting from the valence-band top, the study from r²SCAN's energies, in HSE06's gap of 6.4 eV, has (+5/−3) at 4.44 eV. That puts (+5/−3) 1.92 eV below HSE06's conduction-band bottom.", "At a charge of −3, it has 4 Hf at 2.11 to 2.17 Å, where O had 4 Hf at 2.07 to 2.38 Å.", "The defect's own relaxation in DD-RSH-CAM gained 0.06 eV at +5, 0.07 eV at +4, 0.04 eV at +3, 0.02 eV at +2, 0.03 eV at +1, 0.03 eV at 0, 0.03 eV at −1, 0.03 eV at −2 and 0.03 eV at −3.", "At a charge of +5 the correction for the cell's size is 0.7 eV. It takes the charge as a point, and hasn't been tested here at so high a charge, so what rests on that state is less sure than usual."]}, "run_times": ["HSE06 single point, with a search for lower states, in our DFT code (60 atoms): 285 s on 8 vCPUs (AMD EPYC).", "HSE06 relaxation, with a search for lower states, in our DFT code, 10 runs (60 atoms): 189 to 1,841 s each on 8 vCPUs (AMD EPYC, Intel Xeon).", "HSE06 band edges of the host in our DFT code (6 atoms): 10 s on 16 vCPUs (AMD EPYC).", "HSE06 relaxation of the host's own cell in our DFT code (6 atoms): 26 s on 8 vCPUs (Intel Xeon).", "HSE06 band edges of the host in our DFT code (6 atoms): 33 s on 8 vCPUs (Intel Xeon).", "DD-RSH-CAM single point, with a search for lower states, in our DFT code (60 atoms): 470 s on 8 vCPUs (AMD EPYC).", "DD-RSH-CAM relaxation, with a search for lower states, in our DFT code, 10 runs (60 atoms): 292 to 1,996 s each on 8 vCPUs (AMD EPYC, Intel Xeon).", "DD-RSH-CAM band edges of the host in our DFT code (6 atoms): 11 s on 16 vCPUs (AMD EPYC).", "DD-RSH-CAM relaxation of the host's own cell in our DFT code (6 atoms): 35 s on 8 vCPUs (AMD EPYC).", "DD-RSH-CAM band edges of the host in our DFT code (6 atoms): 24 s on 8 vCPUs (AMD EPYC).", "HSE06 single point of a reference in our DFT code, 2 runs (2 to 12 atoms): 10 to 20 s each on 8 vCPUs (AMD EPYC).", "r²SCAN single point, with a search for lower states, in our DFT code, 3 runs (60 atoms): 46 to 151 s each on 8 vCPUs (AMD EPYC, Intel Xeon).", "r²SCAN single point of a reference in our DFT code, 2 runs (2 to 12 atoms): 4 to 9 s each on 8 vCPUs (AMD EPYC)."]}